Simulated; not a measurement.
{"formula": "Y2Fe2Rh2IrB4", "space_group": "Fmmm", "property": "relaxed structure and formation energy", "method": {"name": "r²SCAN", "program": "dft", "known_error": "On magnetic metals in our tests, it missed measured formation enthalpies by 0.08 eV per atom and volumes by 2% on average. Its competing phases and elements may have used any of our builds. Put on one zero, their energies agreed within 0.13 meV per atom in nine of ten, but about one magnetic run in fifty ended in another state."}, "notes": ["A learned potential took the relaxation's first steps, and DFT finished it. No distortion of lower symmetry was looked for, except any that an order of spins or orbitals brings, so the crystal may be unstable against one.", "The values with spin–orbit coupling rest on a further run, with no atom moved and the spins started along c. All the others leave it out.", "The hull is built from a list of measured and predicted phases of these elements, in the same method. Most of those were relaxed by a learned potential and then loosely by DFT, which in a few left the potential's cell as it was.", "In our tests the cohesive energies of 22 transition metals missed by 0.4 eV per atom on average, and a compound carries its elements' errors in proportion.", "The states at the Fermi level are averaged over about 0.1 eV.", "Our list of phases has no other structure of this formula, so none was compared.", "r²SCAN puts the magnetic metals Cr, Fe and Co too low in energy beside many of their compounds, so one that has been made can seem unstable, most of all where that element is among its competing phases. In our tests, the formation energies of CoSb, Co₂P, Zr₂Co, HfCo₂, FeGe, FeSi and Cr₃Si lay about 0.1 to 0.2 eV per atom above measured ones, but those of Pt's alloys with Cr or Fe (CrPt₃, FePt, FePt₃ and Fe₃Pt) lay about as far below."], "caution": "Some of these results are doubtful; see the notes after them.", "structure": {"cell": {"a": 5.239, "b": 9.581, "c": 11.06}, "sites": [["Y", "8i", 0, 0, 0.3541], ["Fe", "8f", 0.25, 0.25, 0.25], ["Rh", "8e", 0.25, 0.25, 0], ["Ir", "4a", 0, 0, 0], ["B", "16m", 0, 0.1597, 0.1408]], "relaxed_in": "r²SCAN", "before_relaxation": {"source": "a calculated one from the Open Quantum Materials Database", "space_group": "Fmmm", "cell": {"a": 5.29, "b": 9.621, "c": 11.105}, "sites": [["Y", "8i", 0, 0, 0.3529], ["Fe", "8f", 0.25, 0.25, 0.25], ["Rh", "8e", 0.25, 0.25, 0], ["Ir", "4a", 0, 0, 0], ["B", "16m", 0, 0.1593, 0.1414]]}}, "values": {"formation_energy_eV_per_atom": -0.597, "energy_above_hull_meV_per_atom": 65, "cohesive_energy_eV_per_atom": 6.08, "band_gap_eV": 0.0, "states_at_fermi_level_per_eV_per_atom": 0.38, "unenhanced_sommerfeld_coefficient_mJ_per_K2_per_mol_of_atoms": 0.89, "density_g_per_cm3": 8.74, "volume_Å3_per_atom": 12.62, "magnetic_order": "antiferromagnetic", "kind_of_order_is_decided_in_this_method": false, "net_moment_μB_per_formula_unit": 0.0, "formation_energy_with_spin_orbit_eV_per_atom": -0.595, "band_gap_with_spin_orbit_eV": 0.0, "states_at_fermi_level_with_spin_orbit_per_eV_per_atom": 0.38, "dimensions_of_bonding": 3, "is_polar": false, "nearest_neighbours_Å": {"Fe–B": 1.98, "Ir–B": 2.18, "Rh–B": 2.21, "Y–B": 2.81}, "neighbours": {"Y": "8 B (2 at 2.81, 4 at 3.03 and 2 at 3.26 Å), 4 Fe at 2.96 Å, 2 Ir at 3.08 Å, 4 Rh at 3.17 Å and 3 Y (1 at 3.23 and 2 at 3.49 Å)", "Fe": "4 B at 1.98 Å, 2 Fe at 2.62 Å, 2 Rh at 2.77 Å and 4 Y at 2.96 Å", "Rh": "4 B at 2.21 Å, 2 Rh at 2.62 Å, 2 Ir at 2.73 Å, 2 Fe at 2.77 Å and 4 Y at 3.17 Å", "Ir": "4 B at 2.18 Å, 4 Rh at 2.73 Å and 4 Y at 3.08 Å", "B": "2 Fe at 1.98 Å (83° apart), 1 Ir at 2.18 Å, 2 Rh at 2.21 Å and 3 Y (1 at 2.81 and 2 at 3.03 Å)"}, "shortest_distances_of_other_pairs_Å": {"Fe–Ir": 3.89}, "lowest_mixture_of_other_formulas": [{"formula": "YRhB2", "space_group": "Pnma", "share_of_atoms": 0.315, "formation_energy_eV_per_atom": -0.776, "structure_is_from": "our own calculations"}, {"formula": "Y2Rh2Ir3B4", "space_group": "Fmmm", "share_of_atoms": 0.307, "formation_energy_eV_per_atom": -0.846, "structure_is_from": "OQMD"}, {"formula": "Fe2B", "space_group": "I4/mcm", "share_of_atoms": 0.273, "formation_energy_eV_per_atom": -0.243, "structure_is_from": "the Materials Project"}, {"formula": "Y6Rh5Ir", "space_group": "Cmmm", "share_of_atoms": 0.087, "formation_energy_eV_per_atom": -0.878, "structure_is_from": "Alexandria"}, {"formula": "YRh3B", "space_group": "Pm-3m", "share_of_atoms": 0.018, "formation_energy_eV_per_atom": -0.828, "structure_is_from": "the Materials Project"}], "energy_above_that_mixture_meV_per_atom": 65}, "notes_on_the_results": {"notes": ["The formation energy is relative to hcp Y (ferromagnetic in r²SCAN, unlike the real metal; the moments lower that metal by about 40 meV per Y atom), ferromagnetic bcc Fe, fcc Rh, fcc Ir and α-rhombohedral B.", "The magnetic order is undecided, since the lowest states are too close to rank with confidence. DFT often gives a metal weak moments that the real one lacks, so this one's may not be real."]}, "run_times": {"relaxation_and_ground_state": ["The learned potential PET-OMat, first guess at the structure, which DFT may not use (11 atoms): 13 s on 4 vCPUs (AMD EPYC).", "r²SCAN single point, 5 runs (11 atoms): from 12 s (320 k-points, light settings) to 51 s (320 k-points, spin-polarised, light settings) on 4 vCPUs (AMD EPYC), summing to 1.9 min.", "r²SCAN single point, 18 runs: from 9 s (11 atoms, 360 k-points, spin-polarised, light settings) to 62 s (22 atoms, 180 k-points, spin-polarised, light settings) on 16 vCPUs (AMD EPYC), summing to 6.1 min.", "r²SCAN relaxation, 3 runs: from 12 s (11 atoms, 7×7×7 k-mesh, 6 steps) to 30 s (22 atoms, 144 k-points, 5 steps) on 16 vCPUs (AMD EPYC), summing to 62 s.", "r²SCAN single point (22 atoms, 160 k-points, spin-polarised, light settings): 42 s on 16 vCPUs (AMD EPYC).", "r²SCAN relaxation, 2 runs (22 atoms, 140 k-points, spin-polarised, 11 steps): 11 to 12 min each on 16 vCPUs (AMD EPYC).", "r²SCAN single point with band energies (22 atoms, 384 k-points, bands at 160 k-points, spin-polarised): 55 s on 16 vCPUs (AMD EPYC).", "r²SCAN single point with density of states (22 atoms, 64 k-points, 512-point k-mesh for the density of states, spin-polarised): 25 s on 16 vCPUs (AMD EPYC).", "r²SCAN+SOC single point with density of states (22 atoms, 64 k-points, 512-point k-mesh for the density of states): 82 s on 16 vCPUs (AMD EPYC).", "Together these used 9.0 vCPU-hours."]}}